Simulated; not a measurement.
{"formula": "PtCu2", "space_group": "C2/m", "property": "electric field gradients and quadrupole couplings", "method": {"name": "r²SCAN", "program": "dft", "known_error": "These runs use's own PAW data, which differ from the ground state's."}, "notes": ["The gradients are for atoms at rest. Vzz is the tensor's principal value of largest size. A coupling is the size of eQVzz/h, for the isotope's tabulated quadrupole moment Q (Stone, IAEA, INDC(NDS)-0833, 2021). A site's number counts its element's sites in the structure's order.", "Spin–orbit coupling is left out, which can move the gradients at and beside Pt. In our tests it moved some heavy elements' by next to nothing, and Bi's in Bi₂Se₃ by over half.", "We haven't compared a gradient at Pt with measurement, so the known error doesn't cover it."], "caution": "Some of these results are doubtful; see the notes after them.", "values": {"sites": {"Pt": {"Vzz_1e21_V_per_m2": 5.5, "asymmetry": 0.24, "Vzz_axis": "at 48° to its shortest bond (to Cu)"}, "Cu1": {"Vzz_1e21_V_per_m2": 1.72, "asymmetry": 0.43, "isotope": "63Cu", "quadrupole_coupling_size_MHz": 9.16, "highest_NQR_line_MHz": 4.72}, "Cu2": {"Vzz_1e21_V_per_m2": 2.72, "asymmetry": 0.44, "isotope": "63Cu", "quadrupole_coupling_size_MHz": 14.5, "highest_NQR_line_MHz": 7.46}, "Cu3": {"Vzz_1e21_V_per_m2": -1.2, "asymmetry": 0.6, "isotope": "63Cu", "quadrupole_coupling_size_MHz": 6.4, "highest_NQR_line_MHz": 3.39}}}, "structure": {"cell": {"a": 8.114, "b": 3.79, "c": 5.219, "beta": 105.91}, "sites": [["Pt", "4i", 0.3389, 0, 0.1777], ["Cu", "2a", 0, 0, 0], ["Cu", "2c", 0, 0, 0.5], ["Cu", "4i", 0.331, 0, 0.6648]], "relaxed_in": "r²SCAN", "starting_structure": "a calculated one from the Alexandria database"}, "ground_state": {"method": "r²SCAN", "program": "dft", "energy_above_hull_meV_per_atom": 17, "magnetic_order": "none"}, "notes_on_the_results": {"notes": ["By Löwdin's projections in the DFT code, Pt's d orbitals hold 9.25 electrons, and dxy + dx²−y² − (dxz + dyz)/2 − dz² is −0.05, with z along the axis of Vzz. These counts move charge from anions to cations, so they compare only between sites with like neighbours, and to about 0.03 electron. A positive imbalance makes Vzz more positive, but uneven p orbitals, which aren't counted, often outweigh it.", "The gradient at Pt is what is left of large parts that cancel.", "At Cu1, Cu2 and Cu3, a coarser mesh of k-points may change the gradient by up to a quarter, or by 0.04 × 10²¹ V/m² where it is small.", "The remaining notes are on the crystal's structure and ground state.", "Another structure of this formula, one from Alexandria in space group I4_1/amd, lies 8 meV per atom below the crystal."]}, "run_times": {"this_property": ["r²SCAN single point with electric field gradients (6 atoms, 5,184 k-points): 64 s on 16 vCPUs (Intel Xeon).", "r²SCAN single point with electric field gradients on a coarser k-mesh as a check (6 atoms, 2,304 k-points): 29 s on 4 vCPUs (Intel Xeon).", "r²SCAN single point (6 atoms, 1,296 k-points): 88 s on 4 vCPUs (Intel Xeon).", "Together these used 25 vCPU-minutes."]}}